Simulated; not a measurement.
{"formula": "Ru2GeSb", "space_group": "Pmc2_1", "property": "Bader charges", "method": {"name": "r²SCAN, with Bader's analysis of the density", "program": "our DFT code", "known_error": "In our tests on over 100 crystals, our DFT code's and VASP's mean charges of an element differed by 0.01 e in the median, and by about 0.3 e at most, in perchlorates, where our DFT code's match a calculation with all the electrons."}, "notes": ["A Bader charge is not an oxidation state: in a salt it's usually smaller, and in an alloy it also counts how the atoms share the space.", "Our own script averages the atoms' charges, and gives any maximum of the density on a bond between two like atoms of a non-metal or metalloid to those atoms.", "Electrons between the atoms, as in an electride, count as an atom's unless the density has a maximum there.", "The values leave out spin–orbit coupling."], "structure": {"cell": {"a": 3.206, "b": 6.796, "c": 6.095}, "sites": [["Ru", "2a", 0, 0.0682, 0], ["Ru", "2b", 0.5, 0.4664, 0.0139], ["Ge", "2a", 0, 0.324, 0.7252], ["Sb", "2b", 0.5, 0.1889, 0.3207]], "relaxed_in": "r²SCAN", "starting_structure": "a calculated one from the Open Quantum Materials Database"}, "values": {"mean_charges_e": {"Ru": -0.32, "Ge": 0.24, "Sb": 0.4}, "mean_basin_volumes_Å3": {"Ru": 17.0, "Ge": 14.6, "Sb": 17.9}}, "ground_state": {"method": "r²SCAN", "program": "our DFT code", "energy_above_hull_meV_per_atom": 86, "magnetic_order": "none"}, "run_times": {"this_property": ["Our DFT code, r²SCAN single point with Bader charges (8 atoms, 660 k-points): 79 s on 4 vCPUs (Intel Xeon)."]}}